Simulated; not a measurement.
{"formula": "Rb2Sr(SeO4)2", "space_group": "R-3m", "property": "Seebeck coefficient against doping and temperature", "of": {"carriers": "holes"}, "method": {"name": "Boltzmann equation at a constant relaxation time, on HSE06's bands with spin–orbit coupling, as our own script fitted them to its levels and r²SCAN's", "program": "The DFT code and BoltzTraP2 26.3.1", "known_error": "In our only tests with gaps over 1 eV in r²SCAN, on three oxides and TiCoSb, whose gaps reach 2.2 eV, it fell short of all 14 measured coefficients, typically by a third."}, "notes": ["BoltzTraP2 interpolated the bands from 68 k-points that symmetry leaves distinct, and misses further points near the edges by about 1 meV.", "Each mass is that of one parabolic band with as many holes and the same conductivity or Seebeck coefficient.", "The values without an axis are for grains of all orientations side by side.", "While one sign of carrier conducts, the coefficient depends on how the relaxation time changes with energy, and not on its length. The second set of values has scattering in proportion to the density of states, which in doped crystals missed measurements by more, nearly always falling short, and sometimes had the wrong sign.", "Doping only moves the Fermi level in the static crystal's bands, which is crude at 10²¹ per cm³. Phonon drag and polarons are left out, and whether the crystal can be so doped or so heated isn't calculated.", "The remaining notes are on the crystal's structure and ground state.", "The gap in r²SCAN is typically 20 to 30% too narrow, by our tests."], "caution": "Some of these results are doubtful; see the notes after them.", "structure": {"cell": {"a": 5.756, "c": 22.013}, "sites": [["Rb", "6c", 0, 0, 0.1985], ["Sr", "3a", 0, 0, 0], ["Se", "6c", 0, 0, 0.3974], ["O", "6c", 0, 0, 0.323], ["O", "18h", 0.1564, 0.8436, 0.5778]], "relaxed_in": "r²SCAN", "starting_structure": "a calculated one from the Materials Cloud three-dimensional crystals database, as copied in the data set Massive Atomic Diversity"}, "values": {"net_doping_per_cm3": [1e+18, 1e+19, 1e+20, 1e+21], "seebeck_coefficient_microvolt_per_K": {"300 K": [810, 612, 415, 226], "600 K": [878, 679, 481, 283], "900 K": [912, 713, 515, 317]}, "seebeck_coefficient_with_scattering_by_density_of_states_microvolt_per_K": {"300 K": [730, 532, 336, 162], "600 K": [835, 637, 439, 246], "900 K": [900, 702, 504, 308]}, "seebeck_coefficient_by_axis_microvolt_per_K": {"a": {"300 K": [807, 609, 412, 223], "600 K": [876, 677, 479, 281], "900 K": [912, 713, 515, 317]}, "c": {"300 K": [844, 646, 449, 260], "600 K": [896, 697, 499, 300], "900 K": [914, 715, 517, 317]}}, "conductivity_over_relaxation_time_1e18_per_ohm_m_s": {"300 K": [0.0028, 0.028, 0.28, 2.7], "600 K": [0.0021, 0.021, 0.2, 2.0], "900 K": [0.0016, 0.016, 0.16, 1.5]}, "conductivity_over_relaxation_time_by_axis_1e18_per_ohm_m_s": {"a": {"300 K": [0.0039, 0.038, 0.38, 3.7], "600 K": [0.0028, 0.028, 0.28, 2.7], "900 K": [0.0021, 0.021, 0.21, 2.0]}, "c": {"300 K": [0.00064, 0.0064, 0.064, 0.66], "600 K": [0.00059, 0.0059, 0.059, 0.59], "900 K": [0.00047, 0.0047, 0.047, 0.46]}}, "fermi_level_below_the_valence_band_top_eV": {"300 K": [-0.18, -0.12, -0.06, 0.01], "600 K": [-0.42, -0.3, -0.18, -0.06], "900 K": [-0.68, -0.5, -0.32, -0.14]}, "conductivity_mass_in_electron_masses": {"300 K": [10, 10, 10, 11], "600 K": [14, 14, 14, 14], "900 K": [18, 18, 18, 19]}, "seebeck_mass_in_electron_masses": {"300 K": [12, 12, 12, 12], "600 K": [9.8, 9.8, 9.8, 9.6], "900 K": [8.5, 8.5, 8.5, 8.4]}, "highest_power_factor_over_relaxation_time_1e10_W_per_m_K2_s": {"300 K": 14, "600 K": 16, "900 K": 15}, "doping_at_that_power_factor_per_cm3": {"300 K": 1e+21, "600 K": 1e+21, "900 K": 1e+21}, "seebeck_coefficient_at_that_power_factor_microvolt_per_K": {"300 K": 226, "600 K": 283, "900 K": 317}, "gap_of_these_bands_eV": 6.07}, "ground_state": {"method": "r²SCAN", "program": "dft", "energy_above_hull_meV_per_atom": 0, "magnetic_order": "none"}, "notes_on_the_results": {"notes": ["The holes are so heavy that they may hop rather than move in bands, which the calculation assumes.", "The bands are r²SCAN's, corrected by a fit to HSE06's own levels at 35 k-points. Near the edges the fit misses a point that is left out of it by about 2 meV, on average.", "The bands have a gap of 6.07 eV, against a gap of 4.79 eV in r²SCAN with spin–orbit coupling.", "Within 0.3 eV of their top, the valence bands have maxima at Γ (one valley), at the zone-boundary point k = (0, 0, 1.5) (one valley, 0.05 eV lower), at the zone-boundary point k = (0, 0, 1.5) (one valley, 0.07 eV lower) and at the zone-boundary point k = (0.5, 0, 0.5) (3 valleys, 0.13 eV lower). Here k is in the reciprocal axes of the conventional cell. Valleys with a barrier of under 15 meV between them count as one.", "The highest power factor is sought among the dopings of 10¹⁷ to 10²¹ per cm³ that give the coefficient the carriers' own sign, and leave the Fermi level within 0.5 eV of the gap. At 300, 600 and 900 K it is still rising at one of those limits."]}, "run_times": {"this_property": ["r²SCAN+SOC single point with band energies, 5 runs (13 atoms, 49 k-points): from 6 s (bands at 4 k-points) to 17 s (bands at 44 k-points) on 16 vCPUs (AMD EPYC), summing to 48 s.", "Gaussian-process model of a hybrid's correction to the bands, 3 runs: 1 to 2 s each on 4 vCPUs (Intel Xeon), summing to 4 s.", "HSE06+SOC single point with band energies, 2 runs (13 atoms, 25 k-points, light settings): 91 s (bands at 12 k-points) and 94 s (bands at 18 k-points) on 16 vCPUs (AMD EPYC).", "BoltzTraP2, band interpolation and Boltzmann transport (13 atoms, 11 bands, 68 irreducible k-points): 5 s on 4 vCPUs (Intel Xeon).", "BoltzTraP2, band interpolation and search for valleys (13 atoms, 11 bands, 68 irreducible k-points): 2 s on 4 vCPUs (Intel Xeon).", "Together these used 63 vCPU-minutes."]}}